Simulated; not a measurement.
{"material": "amorphous SiO₂/largely crystalline HfO₂ with an oxide layer of 75% B and 25% Lu", "family": "dipole layers between amorphous silica and largely crystalline hafnia", "design": {"dopant": "Lu", "codopant": "B", "share": 75}, "added_cations_1e14_per_cm2": {"B": 5.44, "Lu": 1.81}, "method": "Learned potentials made this structure. NEP89 quenched the two films, and PET-MAD relaxed them, and then, with every mass set to 25 u, melted the middle of the stack at 5000 K, held it at 3200 K for 4.5 ps, cooled it to 1400 K in 9 ps and then to 100 K, and relaxed it. r²SCAN at 500 eV (PAW, Γ point, dipole correction) then relaxed it for up to 12 steps, towards 0.12 eV/Å. Atoms tagged 0 stayed where the potentials put them, and those tagged 2 moved as one body. The undoped stacks' and crystalline oxides' values were calculated beforehand in the DFT code, with the same PAW files. A threshold shift is the vacuum step of a blank, which is the same stack with a layer of HfO₂, less this stack's.", "check_against_measurements": "This method missed its check: for six elements, differences between mean shifts were 0.32 V off, where 0.25 was allowed and predicting no change gives 0.44. That supports a large change's direction, and not its size. The other quantities are unchecked. No measured shift was compared for B. No measured shift was compared for Lu.", "limits": "There is no silicon channel, gate metal or fixed charge, and the layer was put at the interface by hand. The potentials have no explicit long-range electrostatics. PET-MAD's energies favour large dipoles more than r²SCAN's do, so it probably exaggerates differences between layers. The slab's free faces can set its gap. The melt's height is fixed by an assumed volume for each oxide, which the added thickness mostly repeats.", "note": "This is one small glass. Its step scatters from glass to glass by 0.6 to 1.2 V, depending on the layer, so only the mean of many is a prediction. A state's shares are as the DFT code divides it among the atoms, and another division would give other shares.", "zero_of_the_shifts": "The blank only adds HfO₂ to HfO₂, which should shift nothing, yet its vacuum step lies 0.26 ± 0.05 V from that of the stack with no layer, for an unknown cause. So the zero of these shifts is unsure by about that much, and those from the blank were mostly more negative than the measured ones. This layer's mean shift is negative from the blank and positive from the stack with no layer, so the calculation doesn't show which way it moves a threshold.", "threshold_shift_of_all_cells_V": {"mean": -0.133, "standard_error": 0.079, "cells": 128, "mean_from_the_stack_with_no_layer": 0.132}, "r2SCAN": {"vacuum_step_hafnia_less_silica_eV": -0.963, "slab_gap_eV": 4.155, "highest_filled_state_shares": {"Si": 0.0, "O": 0.94, "Hf": 0.05, "B": 0.01, "Lu": 0.0}, "lowest_empty_state_shares": {"Si": 0.0, "O": 0.42, "Hf": 0.56, "B": 0.01, "Lu": 0.01}, "threshold_shift_V": -0.82, "largest_force_left_eV_per_angstrom": 0.098, "dopants": {"B": {"effective_coordination_number": 2.96, "oxygen_bond_angstrom": 1.369, "share_of_its_oxygens_on_Si": 0.35, "share_of_its_oxygens_on_Hf": 0.53}, "Lu": {"effective_coordination_number": 3.51, "oxygen_bond_angstrom": 2.096, "share_of_its_oxygens_on_Si": 0.43, "share_of_its_oxygens_on_Hf": 0.29}}, "Si_O_Si_bridges": 42, "oxygens_on_one_Si": 12, "O_O_bonds": 0}, "structure_from_the_learned_potentials": {"cell_angstrom": [10.5, 10.5, 29.0], "elements": "Si Si Si O O Si O Si O O O O O Si O Si O Si O O O Si O O Si O O O O O Si Si Si O Si Si O Si O O O O Si O Si O O O O O Si Si O O O Si Si O O O Si O O Si O O O O O O O O O O Hf O Hf Hf Hf O O Hf O O O O O O Hf Hf O Hf Hf O O Hf Hf O O Hf Hf Hf O O O Hf O Hf O Hf Hf O O O O O Hf O O Hf O O O O O O O O O O Hf O O O O O Hf O O Hf O O O Hf O B O B O O O O B Lu O Lu B B O O O B O O", "tags": "01111111100001010101110111110010001100111110011111000000000100001001011121112222112112211221212212122121211122121112112211112121121122212122222111111111111111111111", "positions_angstrom": [[6.223, 4.49, 6.683], [5.882, 4.196, 9.788], [8.411, 2.656, 10.558], [2.619, 4.551, 12.094], [7.191, 3.506, 14.333], [8.446, 6.388, 11.996], [1.03, 4.975, 9.331], [10.108, 8.329, 13.151], [7.612, 6.867, 10.69], [4.187, 0.811, 6.033], [7.568, 8.087, 6.134], [6.368, 3.982, 8.211], [7.666, 4.291, 5.935], [5.863, 2.654, 13.987], [9.73, 7.758, 7.616], [3.305, 0.538, 11.632], [4.166, 2.169, 8.227], [7.323, 0.762, 12.334], [9.373, 4.705, 7.87], [8.487, 1.846, 11.963], [3.785, 9.743, 12.496], [3.955, 8.215, 11.941], [4.89, 8.663, 6.488], [3.175, 8.758, 17.678], [3.982, 7.087, 14.84], [5.442, 5.752, 9.846], [3.909, 7.21, 13.179], [7.088, 10.37, 10.996], [3.679, 10.112, 8.326], [10.27, 10.38, 7.343], [7.478, 0.152, 9.427], [9.988, 9.17, 8.357], [6.169, 7.696, 6.943], [6.127, 0.39, 8.508], [6.192, 7.169, 10.015], [3.758, 3.454, 12.074], [9.416, 6.224, 5.586], [9.2, 7.764, 6.081], [9.803, 3.355, 10.262], [8.608, 7.756, 12.888], [0.319, 7.275, 14.159], [1.041, 4.882, 16.253], [1.434, 9.064, 10.572], [8.571, 9.499, 9.034], [10.389, 3.931, 8.882], [5.24, 8.073, 10.981], [8.209, 1.589, 9.357], [7.218, 3.741, 10.587], [2.612, 7.913, 10.917], [5.455, 7.595, 15.31], [9.216, 4.729, 6.24], [3.746, 9.859, 6.706], [6.428, 7.874, 8.567], [5.076, 3.48, 6.078], [2.205, 9.547, 6.166], [0.645, 10.102, 6.01], [0.906, 2.618, 6.34], [0.977, 9.071, 8.977], [0.717, 1.18, 5.538], [4.687, 3.511, 10.704], [3.995, 2.358, 6.607], [5.842, 6.102, 6.645], [2.51, 2.918, 6.215], [4.596, 0.791, 8.989], [4.471, 0.765, 10.549], [0.59, 2.769, 7.96], [10.373, 3.712, 5.664], [1.935, 0.049, 10.908], [10.183, 8.895, 5.315], [3.592, 5.598, 15.287], [6.022, 1.64, 12.729], [4.732, 3.496, 16.512], [9.789, 4.729, 21.863], [5.606, 1.711, 15.313], [8.008, 5.501, 18.167], [9.238, 4.701, 14.46], [1.04, 0.594, 22.156], [6.288, 8.503, 23.253], [2.784, 3.256, 23.255], [6.288, 9.976, 21.864], [1.186, 8.702, 19.655], [6.963, 8.027, 16.51], [6.288, 2.004, 21.67], [8.007, 7.799, 18.45], [4.46, 8.774, 19.892], [4.536, 1.959, 23.628], [1.038, 1.964, 23.628], [4.641, 0.959, 20.051], [6.345, 2.376, 19.552], [9.788, 3.258, 23.255], [2.79, 9.979, 21.87], [9.942, 7.817, 19.469], [6.285, 3.255, 23.255], [1.192, 9.372, 16.517], [1.038, 7.212, 23.629], [9.791, 8.507, 23.257], [4.407, 10.216, 18.447], [2.789, 2.007, 21.67], [8.215, 3.113, 19.828], [4.538, 0.592, 22.155], [4.536, 5.841, 22.148], [10.083, 6.072, 15.567], [6.291, 7.253, 21.666], [5.982, 6.463, 17.858], [8.034, 1.96, 23.626], [2.717, 3.78, 15.808], [6.019, 9.179, 17.91], [2.882, 2.449, 19.603], [8.039, 7.21, 23.622], [1.038, 5.846, 22.152], [6.182, 7.63, 19.559], [1.034, 4.406, 23.682], [5.51, 1.527, 17.704], [7.761, 0.596, 19.856], [4.593, 3.529, 19.735], [4.537, 4.401, 23.676], [1.053, 4.903, 18.443], [9.47, 1.613, 18.428], [9.794, 2.009, 21.672], [2.789, 8.505, 23.255], [4.663, 6.177, 19.992], [6.558, 4.053, 18.256], [8.226, 9.242, 15.587], [9.545, 4.002, 18.115], [8.036, 4.402, 23.678], [7.925, 6.097, 20.067], [9.791, 9.979, 21.868], [8.148, 6.323, 16.247], [7.564, 5.322, 12.87], [6.287, 4.726, 21.863], [2.771, 7.57, 19.552], [10.171, 6.487, 17.872], [4.54, 7.208, 23.622], [2.787, 7.256, 21.668], [9.799, 7.258, 21.669], [2.769, 3.724, 17.864], [8.037, 5.841, 22.151], [2.558, 0.866, 18.431], [2.785, 4.729, 21.867], [8.038, 0.591, 22.155], [4.54, 9.649, 23.68], [8.037, 9.651, 23.681], [1.04, 9.655, 23.685], [4.606, 4.933, 18.251], [1.004, 6.166, 20.046], [8.013, 4.52, 13.888], [1.782, 2.08, 15.809], [2.372, 8.741, 16.506], [4.583, 3.56, 13.528], [2.853, 8.126, 15.392], [1.144, 3.32, 19.716], [0.329, 8.572, 11.675], [5.315, 2.256, 16.532], [1.362, 5.824, 11.105], [9.838, 9.753, 13.883], [0.853, 0.764, 17.166], [9.119, 2.912, 18.867], [8.547, 9.803, 14.404], [7.585, 10.424, 13.668], [2.805, 6.113, 18.187], [9.905, 5.864, 11.669], [8.895, 0.443, 19.096], [3.069, 1.965, 12.289], [9.599, 9.84, 18.862]]}, "structure_after_r2SCAN": {"cell_angstrom": [10.5, 10.5, 29.0], "elements": "Si Si Si O O Si O Si O O O O O Si O Si O Si O O O Si O O Si O O O O O Si Si Si O Si Si O Si O O O O Si O Si O O O O O Si Si O O O Si Si O O O Si O O Si O O O O O O O O O O Hf O Hf Hf Hf O O Hf O O O O O O Hf Hf O Hf Hf O O Hf Hf O O Hf Hf Hf O O O Hf O Hf O Hf Hf O O O O O Hf O O Hf O O O O O O O O O O Hf O O O O O Hf O O Hf O O O Hf O B O B O O O O B Lu O Lu B B O O O B O O", "tags": "01111111100001010101110111110010001100111110011111000000000100001001011121112222112112211221212212122121211122121112112211112121121122212122222111111111111111111111", "positions_angstrom": [[6.223, 4.49, 6.683], [5.863, 4.235, 9.776], [8.392, 2.691, 10.517], [2.581, 4.647, 12.177], [7.24, 3.6, 14.21], [8.423, 6.53, 12.004], [1.037, 4.97, 9.351], [10.118, 8.546, 12.976], [7.612, 6.972, 10.682], [4.187, 0.811, 6.033], [7.568, 8.087, 6.134], [6.368, 3.982, 8.211], [7.666, 4.291, 5.935], [5.894, 2.783, 13.871], [9.73, 7.758, 7.616], [3.304, 0.614, 11.63], [4.166, 2.169, 8.227], [7.312, 0.856, 12.283], [9.373, 4.705, 7.87], [8.497, 1.902, 11.92], [3.797, 9.825, 12.492], [3.999, 8.303, 11.938], [4.89, 8.663, 6.488], [3.506, 9.393, 17.366], [4.369, 7.527, 14.813], [5.449, 5.793, 9.855], [4.114, 7.295, 13.176], [7.089, 10.416, 10.981], [3.679, 10.112, 8.326], [10.27, 10.38, 7.343], [7.487, 0.17, 9.411], [9.988, 9.17, 8.357], [6.169, 7.696, 6.943], [6.127, 0.39, 8.508], [6.186, 7.216, 10.014], [3.714, 3.54, 12.04], [9.416, 6.224, 5.586], [9.2, 7.764, 6.081], [9.786, 3.39, 10.256], [8.624, 7.918, 12.859], [0.443, 7.568, 13.954], [1.408, 5.428, 15.816], [1.469, 9.129, 10.529], [8.571, 9.499, 9.034], [10.389, 3.931, 8.882], [5.228, 8.169, 10.912], [8.206, 1.615, 9.32], [7.179, 3.754, 10.584], [2.628, 7.99, 10.965], [5.771, 8.291, 15.039], [9.216, 4.729, 6.24], [3.746, 9.859, 6.706], [6.428, 7.874, 8.567], [5.076, 3.48, 6.078], [2.205, 9.547, 6.166], [0.645, 10.102, 6.01], [0.906, 2.618, 6.34], [0.977, 9.071, 8.977], [0.717, 1.18, 5.538], [4.62, 3.593, 10.672], [3.995, 2.358, 6.607], [5.842, 6.102, 6.645], [2.51, 2.918, 6.215], [4.596, 0.791, 8.989], [4.468, 0.824, 10.545], [0.59, 2.769, 7.96], [10.373, 3.712, 5.664], [1.946, 0.114, 10.886], [10.183, 8.895, 5.315], [4.305, 6.096, 15.583], [6.007, 1.766, 12.614], [4.938, 3.802, 16.223], [10.032, 5.504, 21.533], [5.615, 1.843, 15.178], [8.22, 6.058, 17.93], [9.234, 4.919, 14.426], [1.283, 1.369, 21.826], [6.532, 9.277, 22.923], [3.028, 4.03, 22.925], [6.532, 10.751, 21.534], [1.461, 9.411, 19.207], [7.287, 8.653, 16.286], [6.531, 2.778, 21.34], [8.326, 8.451, 18.164], [4.708, 9.485, 19.649], [4.78, 2.734, 23.298], [1.282, 2.739, 23.298], [4.89, 1.705, 19.748], [6.587, 3.125, 19.221], [10.032, 4.032, 22.925], [3.033, 10.754, 21.539], [10.239, 8.477, 19.091], [6.529, 4.029, 22.925], [1.538, 9.947, 16.136], [1.282, 7.987, 23.299], [10.035, 9.282, 22.927], [4.688, 10.858, 18.209], [3.032, 2.781, 21.34], [8.504, 3.986, 19.284], [4.782, 1.367, 21.825], [4.779, 6.615, 21.818], [10.219, 6.377, 15.36], [6.535, 8.027, 21.336], [6.281, 7.133, 17.556], [8.278, 2.734, 23.296], [2.981, 4.192, 15.435], [6.3, 9.795, 17.672], [3.154, 3.156, 19.246], [8.283, 7.984, 23.292], [1.281, 6.62, 21.822], [6.426, 8.293, 19.257], [1.278, 5.181, 23.352], [5.935, 2.051, 17.511], [8.056, 1.406, 19.55], [4.836, 4.245, 19.297], [4.78, 5.175, 23.346], [1.361, 5.577, 18.07], [9.716, 2.316, 18.024], [10.038, 2.783, 21.341], [3.032, 9.279, 22.925], [4.895, 6.9, 19.634], [6.747, 4.694, 17.796], [8.715, 9.868, 15.572], [9.872, 4.672, 17.553], [8.28, 5.176, 23.347], [8.107, 6.77, 19.769], [10.034, 10.754, 21.538], [8.351, 6.886, 16.009], [7.506, 5.51, 12.882], [6.531, 5.501, 21.533], [3.043, 8.239, 19.229], [10.482, 7.123, 17.485], [4.783, 7.982, 23.292], [3.03, 8.031, 21.338], [10.042, 8.033, 21.339], [3.008, 4.357, 17.483], [8.28, 6.616, 21.82], [2.848, 1.512, 18.14], [3.029, 5.503, 21.536], [8.282, 1.365, 21.825], [4.784, 10.424, 23.35], [8.28, 10.426, 23.351], [1.284, 10.429, 23.355], [4.842, 5.617, 17.684], [1.229, 6.887, 19.702], [8.025, 4.687, 13.856], [2.015, 2.57, 15.576], [2.682, 9.268, 16.223], [4.568, 3.707, 13.485], [3.101, 8.449, 15.22], [1.398, 4.027, 19.359], [0.257, 8.623, 11.467], [5.525, 2.599, 16.325], [1.306, 5.904, 11.11], [9.938, 10.053, 13.523], [1.09, 1.24, 16.972], [9.41, 3.636, 18.353], [8.783, 10.206, 14.278], [7.632, 10.604, 13.651], [3.039, 6.776, 17.882], [9.85, 5.93, 11.663], [9.155, 1.191, 18.76], [3.056, 2.05, 12.27], [9.864, 10.581, 18.546]]}, "run_times": ["melt and quench of 2 cells with the learned potential PET-MAD, 64 runs (164 atoms): 1,990 to 3,538 s each on 4 vCPUs (AMD EPYC, Intel Xeon).", "r²SCAN relaxation, 128 runs (164 atoms): 103 to 1,039 s each on 16 vCPUs (AMD EPYC, Intel Xeon).", "HSE06 single point, 4 runs (164 atoms): 439 to 869 s each on 16 vCPUs (AMD EPYC, Intel Xeon)."]}